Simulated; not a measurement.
{"formula": "LaYAg2Sb4", "space_group": "P4mm", "property": "electric field gradients and quadrupole couplings", "method": {"name": "r²SCAN+rVV10", "program": "dft", "known_error": "In our tests on 74 crystals, 83 quadrupole couplings of various elements lay typically 10% from the measured ones, and within 25% four times in five, though small ones can be far off."}, "notes": ["The gradients are for atoms at rest. Vzz is the tensor's principal value of largest size. A coupling is the size of eQVzz/h, for the isotope's tabulated quadrupole moment Q (Stone, IAEA, INDC(NDS)-0833, 2021). A site's number counts its element's sites in the structure's order.", "Spin–orbit coupling is left out, which can move the gradients at and beside Sb. In our tests it moved some heavy elements' by next to nothing, and Bi's in Bi₂Se₃ by over half."], "caution": "Some of these results are doubtful; see the notes after them.", "values": {"sites": {"La": {"Vzz_1e21_V_per_m2": 4.11, "asymmetry": 0.0, "isotope": "139La", "quadrupole_coupling_size_MHz": 20.5, "highest_NQR_line_MHz": 4.39}, "Y": {"Vzz_1e21_V_per_m2": 1.35, "asymmetry": 0.0}, "Ag": {"Vzz_1e21_V_per_m2": 0.54, "asymmetry": 0.04}, "Sb1": {"Vzz_1e21_V_per_m2": 10.2, "asymmetry": 0.0, "Vzz_axis": "along c", "isotope": "121Sb", "quadrupole_coupling_size_MHz": 134, "highest_NQR_line_MHz": 40.3}, "Sb2": {"Vzz_1e21_V_per_m2": 12.2, "asymmetry": 0.0, "Vzz_axis": "along c", "isotope": "121Sb", "quadrupole_coupling_size_MHz": 161, "highest_NQR_line_MHz": 48.2}, "Sb3": {"Vzz_1e21_V_per_m2": -40.3, "asymmetry": 0.01, "Vzz_axis": "along c", "isotope": "121Sb", "quadrupole_coupling_size_MHz": 529, "highest_NQR_line_MHz": 159}}}, "structure": {"cell": {"a": 4.333, "c": 10.78}, "sites": [["La", "1a", 0, 0, 0], ["Y", "1b", 0.5, 0.5, 0.471], ["Ag", "2c", 0.5, 0, 0.7279], ["Sb", "1a", 0, 0, 0.5546], ["Sb", "1b", 0.5, 0.5, 0.9016], ["Sb", "2c", 0.5, 0, 0.2425]], "relaxed_in": "r²SCAN+rVV10", "starting_structure": "a calculated one from the Open Quantum Materials Database"}, "ground_state": {"method": "r²SCAN+rVV10", "program": "dft", "energy_above_hull_meV_per_atom": 5, "magnetic_order": "none"}, "notes_on_the_results": {"notes": ["By Löwdin's projections, Sb1's p orbital along the axis of Vzz holds 1.29 electrons, and the two across it 1.34 each on average; Sb2's p orbital along the axis of Vzz holds 1.29 electrons, and the two across it 1.31 each on average; Sb3's p orbital along the axis of Vzz holds 1.40 electrons, and the two across it 1.00 each on average. These counts move charge from anions to cations, so they compare only between sites with like neighbours, and to about 0.03 electron. In our tests such counts followed large changes of a gradient, but not always those of about 10%.", "At La, Y and Ag, a coarser mesh of k-points may change the gradient by up to a quarter, or by 0.04 × 10²¹ V/m² where it is small."]}, "run_times": {"this_property": ["r²SCAN+rVV10 single point with electric field gradients, 2 runs (8 atoms): 13 s (968 k-points) and 24 s (1,960 k-points) on 16 vCPUs (AMD EPYC).", "r²SCAN+rVV10 single point (8 atoms, 432 k-points): 37 s on 4 vCPUs (AMD EPYC).", "Together these used 12 vCPU-minutes."]}}